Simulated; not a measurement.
{"material": "amorphous La₃₀Zr₂₉Al₂₄Hf₁₇ oxide", "nominal_atomic_percent": {"Al": 8.79, "Hf": 6.23, "La": 10.99, "O": 63.37, "Zr": 10.62}, "how_its_cells_were_made": "The learned potential PET-MAD-S 1.6 cooled 6 melts of about 101 atoms (starting temperature 3800 to 4500 K) at 84 to 98 K/ps, with its pressure corrected to DFT's, to 45% of their starting temperature, and then to 300 K in a few ps. VASP, in r²SCAN+rVV10 without spin, then relaxed each glass's atoms and volume at 0 K. Springs kept the hot anions from pairing. So fast a quench leaves more disorder than a real glass has, and the composition may really crystallise or unmix.", "cell": "Number 2 of 6. One cell's values scatter about the glass's.", "atoms_in_the_cell": {"Al": 9, "Hf": 6, "La": 11, "O": 62, "Zr": 10}, "structure": {"method": "A learned potential's quench, last relaxed in r²SCAN+rVV10 by our DFT code.", "cubic_cell_side_angstrom": 10.893, "positions_angstrom": {"Al": [[6.55, 0.38, 8.65], [7.24, 2.64, 2.43], [4.15, 8.03, 5.8], [5.91, 5.6, 2.12], [5.8, 3.0, 10.83], [9.24, 7.39, 5.54], [8.96, 4.13, 0.05], [6.02, 8.76, 9.73], [6.98, 9.55, 5.85]], "Hf": [[3.07, 10.01, 8.2], [0.79, 2.06, 9.34], [2.86, 3.96, 0.11], [4.16, 2.96, 2.94], [7.88, 1.7, 4.98], [10.13, 6.68, 8.76]], "La": [[3.25, 5.82, 8.0], [6.27, 8.55, 2.93], [4.47, 0.2, 0.29], [6.25, 4.82, 5.65], [9.68, 10.03, 3.65], [0.85, 9.63, 0.21], [9.63, 10.56, 7.77], [2.39, 5.97, 3.54], [0.26, 2.45, 2.41], [0.14, 4.07, 5.94], [8.6, 0.54, 0.38]], "O": [[2.39, 2.78, 6.4], [1.25, 2.76, 0.29], [5.4, 1.75, 9.3], [4.16, 2.48, 0.8], [4.87, 6.54, 6.17], [7.29, 10.14, 7.41], [9.31, 5.75, 10.45], [10.57, 0.05, 1.74], [7.3, 5.06, 7.93], [4.45, 6.6, 2.06], [8.05, 1.4, 8.65], [6.97, 10.69, 4.49], [2.55, 0.87, 9.13], [2.52, 4.02, 2.17], [10.69, 0.37, 9.79], [9.3, 0.33, 5.59], [3.11, 8.23, 7.2], [2.21, 8.19, 1.82], [9.01, 5.7, 5.29], [10.11, 4.8, 8.0], [2.55, 5.92, 10.65], [1.17, 10.0, 7.11], [2.46, 0.02, 1.44], [9.82, 2.98, 9.94], [7.71, 3.58, 3.98], [10.71, 8.01, 4.77], [8.13, 9.23, 1.67], [5.93, 3.89, 1.85], [9.41, 6.82, 2.19], [6.88, 6.28, 0.78], [9.77, 7.88, 7.16], [2.85, 9.09, 10.04], [5.29, 8.8, 0.54], [0.4, 2.15, 4.62], [5.84, 1.89, 3.48], [7.92, 8.36, 5.02], [6.74, 1.75, 0.89], [1.07, 7.05, 8.3], [1.69, 6.02, 5.9], [6.87, 6.16, 3.47], [4.58, 10.14, 3.08], [8.55, 1.38, 2.98], [6.05, 1.77, 6.11], [4.71, 4.08, 7.39], [2.87, 8.17, 4.59], [7.4, 7.61, 9.53], [8.89, 3.7, 1.72], [3.27, 1.45, 4.04], [5.03, 10.01, 8.76], [0.19, 1.76, 7.41], [7.04, 10.26, 10.08], [7.35, 3.84, 10.21], [1.2, 10.45, 4.33], [2.46, 3.5, 8.99], [3.59, 0.45, 6.61], [5.26, 9.31, 5.56], [4.3, 4.52, 4.09], [0.02, 4.66, 3.55], [4.87, 7.16, 9.46], [8.68, 3.0, 6.34], [10.0, 8.28, 10.16], [4.85, 4.49, 10.25]], "Zr": [[8.97, 5.23, 3.3], [8.57, 7.55, 0.54], [4.97, 0.54, 4.86], [6.45, 5.75, 9.62], [1.5, 1.02, 5.83], [2.6, 9.81, 3.09], [1.13, 7.97, 6.34], [3.85, 2.4, 7.75], [8.5, 3.39, 8.25], [3.63, 7.51, 0.37]]}}, "density": {"method": "The volume that VASP's r²SCAN+rVV10 gave after the learned potential's quench.", "known_error": "It was 4% from the measured density (root mean square) in 45 oxide glasses and dense films.", "g_per_cm3": 6.1}, "thermal_conductivity": {"method": "Calculated by the harmonic theory of Allen and Feldman, in r²SCAN+rVV10 without spin, by our plane-wave PAW DFT code. That relaxed the cell's atoms again at its volume, to 0.003 eV/Å, and found its force constants by perturbation theory, at 500 eV and Γ. They were interpolated to 4×4×4 wavevectors, with the long-ranged forces of the Born charges. A mode's diffusivity sums its couplings to the others by the heat flux, and we gave that sum's delta function a Gaussian's standard deviation of 1.1 meV, which is four spacings of the lower half of the modes. The modes have Bose–Einstein statistics, and the structure is frozen at every temperature. Anharmonicity, the long free paths of sound waves, any electrons' heat and a film's interfaces are left out.", "known_error": "It usually reads low, and it failed its check on films. For about 55 bulk oxide glasses at room temperature, it gave a median 0.8 of the measured value, and 0.65 to 1.1 for eight in ten. About a quarter of those were measured as diffusivities, which we multiplied by our own heat capacities. For 19 oxide and nitride films the median was 0.8 too, but that range was 0.5 to 1.6, and it predicted the changes between one laboratory's films no better than assuming none. In–Zn and In–Ga–Zn oxides read 0.45 to 0.75, and no oxide of Hf or Zr could be checked. Other temperatures are nearly unchecked, and the cold values can be much lower still, as Si₃N₄'s was at 100 K.", "at_300_k_w_per_m_k": 0.818, "along_x_y_and_z_at_300_k_w_per_m_k": [0.793, 0.829, 0.832], "by_temperature_w_per_m_k": {"100 K": 0.393, "150 K": 0.553, "200 K": 0.672, "250 K": 0.758, "300 K": 0.818, "400 K": 0.892, "500 K": 0.933, "600 K": 0.958}}, "dielectric_response": {"method": "Perturbation theory in r²SCAN+rVV10 by our DFT code, on a shifted 2×2×2 mesh, with the ions' part from the harmonic modes at Γ. One soft mode can dominate that part in a cell.", "known_error": "These weren't themselves checked against measurements. In 356 oxide cells both constants were a median 2% above those of a method in VASP, whose static constant erred by about 25% against measured oxides. That one was 1.6 to 1.8 times too high for five of nine films with much La or Zr, and only 0.4 to 0.6 of the four highest measured constants, those of Nb₂O₅, SrTa₂O₆, LaLuO₃ and a bismuth borate.", "electronic_dielectric_constant": 4.1, "static_dielectric_constant": 21.3, "mean_born_charges_e": {"Al": 2.85, "Hf": 4.88, "La": 4.22, "O": -2.42, "Zr": 4.87}}, "run_times": ["r²SCAN+rVV10 relaxation, perturbation theory with a field and Allen–Feldman sums in our DFT code (98 atoms): 598 s on 16 vCPUs (AMD EPYC)."]}